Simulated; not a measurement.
{"material": "hydrogenated amorphous silicon, with 10% H", "defect": "electrons trapped by the film itself", "method": "These results are calculated by density functional theory, in the hybrid HSE06 unless a key names another functional. The film is modelled by 6 periodic cells, with no surface, which were chosen from 20 for a low energy, a wide gap and few dangling bonds. First learned NEP potentials quenched them from the melt at about 20 K/ps and a chosen density, with springs against gas molecules, and the learned PET-MAD-S 1.6 annealed those. r²SCAN then aged each by keeping whichever of over 100 local disturbances lowered it, and r²SCAN+rVV10 relaxed it to zero stress. Plain r²SCAN then relaxed its atoms once more. Each site is one cell, with the deepest trap that was found in it at each charge. A plane-wave PAW code relaxed each charge at fixed volume and spin, first in r²SCAN (500 eV) from distorted starts and from the neighbouring charges' structures, and then in HSE06 (450 eV) from the best of those, at Γ. Spin–orbit coupling and zero-point motion are left out. Charged cells have Kumagai and Oba's correction, and vertical levels that of Gake et al., both in our own code, with the film's dielectric constants from perturbation theory in r²SCAN, at Γ in one to three of its cells.", "known_error": "The cell's size and the search weren't tested for this film. In oxides and nitrides each moved a site's level in HSE06 by about 0.2 eV. Three of its six cells have a three-fold Si of their own, and HSE06 gaps about 0.35 eV narrower. A state with no unpaired electron may hold its pair away from any added defect.", "check_against_measurements": "Only one quantity was checked in this film. In HSE06, the U of the dangling bond that an H vacancy leaves was 0.15 eV, with a standard deviation of 0.24 over four sites, against about 0.3 from spin resonance.", "definitions": "A level is the Fermi level at which two relaxed charges are equal in energy, whatever barrier lies between them. A vertical level keeps the atoms of its first charge, and has no attraction between electron and hole. Each method's edges are its own highest filled and lowest empty levels of the same cell with nothing added. They can be tail states, and they and the film's own traps can lie on the miscoordinated atoms that a fast quench leaves. U is the level at which a charge gains an electron less that at which it loses one. A carrier counts as spread if under about half of it lies in a sphere of 15 atoms' volume. So small a cell can't hold a shallow, hydrogen-like state. A state with no unpaired electron is spin-restricted. Each method has its own state of each charge, which is the lowest that it found, except that one with a spread carrier has to be 0.7 eV lower to count. Charges that weren't tried can be lower, as the film itself can trap further carriers. A bond is any contact within 0.45 Å of the covalent radii's sum that no third atom bridges at over 80°. An atom's spin or share is that in its Voronoi cell.", "charges_tried": ["0", "−1"], "charges_left_out_as_too_large_for_the_cell": ["−2"], "site": "3 of 6", "the_host_cells_atoms_by_number_of_bonds_in_r2scan": {"H": {"1": 12}, "Si": {"4": 108}}, "structure_before_relaxing_made_from_the_r2scan_host": {"lattice_angstrom": [[13.092, -0.107, 0.419], [-0.102, 13.151, -0.195], [0.42, -0.197, 13.669]], "positions_angstrom": {"H1": [7.37, 0.28, 14.15], "H2": [7.08, 10.82, 10.46], "H3": [4.53, 6.24, 8.79], "H4": [6.27, 8.94, 11.73], "H5": [3.69, 0.31, 10.51], "H6": [7.5, 12.5, 8.86], "H7": [2.49, 1.57, 0.04], "H8": [5.44, 0.94, 9.46], "H9": [5.31, 12.03, 9.35], "H10": [3.53, 3.29, 0.31], "H11": [2.02, 3.11, 12.5], "H12": [5.24, 0.09, 12.86], "Si13": [9.2, 2.67, 0.45], "Si14": [9.22, 7.9, 8.12], "Si15": [5.85, 9.51, 3.72], "Si16": [3.62, 3.56, 8.91], "Si17": [6.36, 6.11, 5.45], "Si18": [1.07, 11.86, 9.48], "Si19": [5.05, 0.14, 4.82], "Si20": [4.52, 8.5, 0.64], "Si21": [11.64, 3.73, 10.83], "Si22": [10.84, 5.83, 13.59], "Si23": [9.3, 12.93, 11.33], "Si24": [1.98, 12.8, 6.16], "Si25": [3.31, 0.64, 3.17], "Si26": [3.12, 4.89, 7.03], "Si27": [6.84, 10.6, 1.84], "Si28": [6.11, 6.5, 3.17], "Si29": [12.26, 4.75, 0.59], "Si30": [9.53, 12.3, 1.13], "Si31": [12.66, 8.75, 6.52], "Si32": [11.69, 2.58, 3.74], "Si33": [11.62, 10.87, 7.05], "Si34": [3.86, 3.32, 5.41], "Si35": [4.82, 11.8, 12.43], "Si36": [7.37, 0.67, 4.51], "Si37": [11.56, 1.54, 10.22], "Si38": [4.92, 11.03, 5.27], "Si39": [12.8, 0.67, 14.03], "Si40": [1.67, 2.43, 9.47], "Si41": [4.31, 9.27, 9.75], "Si42": [6.95, 3.21, 7.7], "Si43": [5.16, 1.91, 8.38], "Si44": [1.43, 4.48, 12.39], "Si45": [12.91, 3.35, 6.95], "Si46": [11.78, 12.35, 1.74], "Si47": [8.58, 3.84, 10.55], "Si48": [3.6, 4.35, 1.35], "Si49": [4.95, 10.8, 0.65], "Si50": [9.93, 4.06, 12.43], "Si51": [8.07, 12.18, 2.91], "Si52": [1.91, 0.54, 12.98], "Si53": [12.14, 0.24, 4.07], "Si54": [11.72, 0.04, 12.05], "Si55": [2.09, 5.97, 0.35], "Si56": [10.91, 6.9, 9.48], "Si57": [12.92, 10.21, 1.94], "Si58": [0.6, 3.64, 4.22], "Si59": [4.31, 6.86, 6.4], "Si60": [7.86, 3.88, 1.9], "Si61": [12.3, 11.05, 11.11], "Si62": [8.82, 10.16, 0.56], "Si63": [9.22, 1.57, 9.99], "Si64": [9.26, 10.53, 4.07], "Si65": [0.13, 12.56, 7.48], "Si66": [7.81, 2.95, 4.09], "Si67": [9.67, 10.25, 8.28], "Si68": [1.59, 9.35, 4.98], "Si69": [6.2, 3.82, 5.56], "Si70": [3.1, 11.76, 1.71], "Si71": [11.12, 7.55, 11.88], "Si72": [0.88, 5.22, 7.79], "Si73": [13.08, 1.56, 8.45], "Si74": [8.5, 7.1, 5.87], "Si75": [3.05, 7.82, 13.1], "Si76": [1.41, 9.53, 13.22], "Si77": [9.28, 5.8, 2.05], "Si78": [3.33, 7.42, 10.82], "Si79": [7.71, 9.17, 5.17], "Si80": [8.78, 0.35, 13.66], "Si81": [5.61, 11.04, 10.41], "Si82": [5.88, 5.07, 1.33], "Si83": [13.06, 8.96, 11.84], "Si84": [7.33, 7.9, 11.59], "Si85": [11.37, 2.73, 1.39], "Si86": [9.33, 9.08, 12.05], "Si87": [0.19, 6.35, 1.69], "Si88": [13.01, 7.26, 8.4], "Si89": [4.5, 5.42, 10.06], "Si90": [8.79, 0.04, 6.31], "Si91": [10.01, 10.77, 10.53], "Si92": [1.46, 10.79, 3.12], "Si93": [10.63, 12.04, 5.26], "Si94": [8.98, 1.9, 7.72], "Si95": [1.35, 8.28, 9.61], "Si96": [10.29, 4.69, 9.17], "Si97": [0.79, 6.0, 3.95], "Si98": [9.67, 8.93, 2.33], "Si99": [7.25, 7.24, 9.24], "Si100": [2.83, 3.04, 3.3], "Si101": [3.89, 1.22, 6.52], "Si102": [6.42, 10.16, 6.84], "Si103": [5.46, 8.32, 7.99], "Si104": [9.93, 3.73, 4.88], "Si105": [2.75, 7.37, 4.55], "Si106": [11.91, 8.21, 2.61], "Si107": [2.87, 10.67, 6.37], "Si108": [6.8, 6.92, 13.76], "Si109": [2.47, 10.16, 8.68], "Si110": [4.32, 7.94, 2.92], "Si111": [11.99, 7.28, 4.79], "Si112": [6.81, 4.91, 9.47], "Si113": [2.23, 0.55, 10.7], "Si114": [7.91, 11.67, 7.71], "Si115": [2.61, 11.56, 13.19], "Si116": [1.21, 12.97, 3.98], "Si117": [7.8, 7.55, 1.97], "Si118": [10.55, 3.54, 7.12], "Si119": [0.75, 4.46, 10.13], "Si120": [10.01, 6.0, 4.35]}}, "gap_in_hse06_ev": 1.63, "gap_in_r2scan_ev": 1.26, "levels": [{"charges": "0/−1", "above_valence_edge_in_hse06_ev": 1.56, "below_conduction_edge_in_hse06_ev": 0.07}], "vertical_levels": [{"from_charge": "−1", "to_charge": "0", "above_valence_edge_in_hse06_ev": 1.43, "below_conduction_edge_in_hse06_ev": 0.19}], "states_in_hse06": [{"charge": "0", "unpaired_electrons": 0, "lowest_of_the_charges_tried_at_fermi_levels": "below 1.56 eV", "unpaired_electrons_tried_in_either_method": [0], "starts": {"HSE06": 1, "r²SCAN": 1}, "largest_force_ev_per_angstrom": 0.036}, {"charge": "−1", "unpaired_electrons": 1, "carriers": "bound", "lowest_of_the_charges_tried_at_fermi_levels": "above 1.56 eV", "correction_included_in_hse06_ev": 0.1, "atoms_with_most_spin": [{"atom": "Si71", "spin": 0.12, "bonds": "Si at 2.35, Si at 2.38, Si at 2.46, Si at 2.49 Å"}, {"atom": "Si22", "spin": 0.12, "bonds": "Si at 2.33, Si at 2.34, Si at 2.41, Si at 2.46 Å"}], "unpaired_electrons_tried_in_either_method": [1], "starts": {"HSE06": 8, "r²SCAN": 11}, "largest_force_ev_per_angstrom": 0.049}], "converged_relaxations_on_16_vcpus": {"HSE06": {"count": 9, "median_seconds": 139, "longest_seconds": 182}, "r²SCAN": {"count": 12, "median_seconds": 36, "longest_seconds": 44}}}